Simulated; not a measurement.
{"formula": "ScHf2Ga2", "space_group": "P4/mbm", "property": "electric field gradients and quadrupole couplings", "method": {"name": "r²SCAN", "program": "dft", "known_error": "In our tests on 74 crystals, none a known magnet or with a U, 83 quadrupole couplings lay typically 10% from the measured ones, but small ones can be far off, and in four salts with nearly degenerate d orbitals Fe's Mössbauer splittings were mostly 1.6 to 3 times too large."}, "notes": ["The gradients are for atoms at rest. Vzz is the tensor's principal value of largest size. A coupling is the size of eQVzz/h, for the isotope's tabulated quadrupole moment Q (Stone, IAEA, INDC(NDS)-0833, 2021).", "Spin–orbit coupling is left out, which can move the gradients at and beside Hf. In our tests it moved some heavy elements' by next to nothing, and Bi's in Bi₂Se₃ by over half.", "The gradients are those of the magnetic state, whose order, uneven filling of the orbitals or slight distortion can give a site a gradient or an asymmetry that the structure's symmetry forbids. Where it makes a site's atoms differ, the largest is given. An NQR line leaves out the hyperfine field of that order, which would split it."], "caution": "Some of these results are doubtful; see the notes after them.", "structure": {"cell": {"a": 7.188, "c": 3.76}, "sites": [["Sc", "2a", 0, 0, 0], ["Hf", "4h", 0.1752, 0.6752, 0.5], ["Ga", "4g", 0.3762, 0.8762, 0]], "relaxed_in": "r²SCAN", "starting_structure": "a calculated one from the Alexandria database"}, "values": {"sites": {"Sc": {"Vzz_1e21_V_per_m2": 1.69, "asymmetry": 0.0, "isotope": "45Sc", "quadrupole_coupling_size_MHz": 8.99, "highest_NQR_line_MHz": 1.93}, "Hf": {"Vzz_1e21_V_per_m2": 9.36, "asymmetry": 0.09, "isotope": "177Hf", "quadrupole_coupling_size_MHz": 763, "highest_NQR_line_MHz": 163}, "Ga": {"Vzz_1e21_V_per_m2": -2.65, "asymmetry": 0.55, "Vzz_axis": "at right angles to c", "isotope": "69Ga", "quadrupole_coupling_size_MHz": 10.9, "highest_NQR_line_MHz": 5.74}}}, "ground_state": {"method": "r²SCAN", "program": "dft", "energy_above_hull_meV_per_atom": 55, "magnetic_order": "ferromagnetic"}, "notes_on_the_results": {"notes": ["By Löwdin's projections, Ga's p orbital along the axis of Vzz holds 0.98 electrons, and the two across it 0.86 each on average. These counts move charge from anions to cations, so they compare only between sites with like neighbours, and to about 0.03 electron. In our tests an imbalance of under 0.2 electron followed the gradient poorly.", "At Sc and Hf, a coarser mesh of k-points may change the gradient by up to a quarter, or by 0.04 × 10²¹ V/m² where it is small.", "The remaining notes are on the crystal's structure and ground state.", "DFT often gives a metal weak moments that the real one lacks, so this one's may not be real."]}, "run_times": {"this_property": ["r²SCAN single point with electric field gradients, 2 runs (10 atoms, spin-polarised): 56 s (1,920 k-points) and 61 s (980 k-points) on 16 vCPUs (AMD EPYC).", "r²SCAN single point (10 atoms, 448 k-points, spin-polarised): 44 s on 16 vCPUs (Intel Xeon).", "Together these used 43 vCPU-minutes."]}}